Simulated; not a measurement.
{"formula": "Ca3Pt2Ge3", "space_group": "Cmcm", "property": "plasma frequency and Fermi velocity", "method": {"name": "r²SCAN", "program": "The DFT code and BoltzTraP2 26.3.1", "known_error": "In our tests on 28 metals, its plasma frequencies missed the measured ones by 13% in the median and were mostly too high, most of all in the magnets Fe and FeSn, at 1.7 and 2.6 times the measured."}, "notes": ["BoltzTraP2 interpolated the bands from 303 irreducible k-points. The sums over the Fermi surface are at 300 K, without spin–orbit coupling. The plasma frequency is Drude's, unscreened. All electrons are taken to have one mean free path λ, which isn't calculated. Correlations that make electrons heavier are left out."], "values": {"plasma_frequency_eV": 3.5, "rms_fermi_velocity_1e5_m_per_s": 4.7, "resistivity_times_mean_free_path_1e-16_ohm_m2": 20.7, "lowest_plasma_frequency_eV": 2.45, "highest_plasma_frequency_eV": 4.88, "resistivity_times_mean_free_path_along_best_axis_1e-16_ohm_m2": 11.0, "resistivity_times_mean_free_path_along_worst_axis_1e-16_ohm_m2": 41.4}, "structure": {"cell": {"a": 4.36, "b": 10.635, "c": 14.523}, "sites": [["Ca", "4c", 0, 0.1328, 0.25], ["Ca", "8f", 0, 0.4146, 0.1117], ["Pt", "8f", 0, 0.2972, 0.6002], ["Ge", "4c", 0, 0.8326, 0.25], ["Ge", "8f", 0, 0.1254, 0.0354]], "relaxed_in": "r²SCAN", "starting_structure": "a calculated one from the Alexandria database"}, "ground_state": {"method": "r²SCAN", "program": "dft", "energy_above_hull_meV_per_atom": 12, "magnetic_order": "none"}, "notes_on_the_results": {"notes": ["The plasma frequency is 4.88 eV along a, 2.64 along c and 2.45 along b, with a root mean square of 3.50. On their own k-mesh, these sums have 0.45 states per eV and atom at the Fermi level.", "The resistivity times λ is 11.0 × 10⁻¹⁶ Ω m² along a, 33.8 along c and 41.4 along b, with a harmonic mean of 20.7."]}, "run_times": {"this_property": ["r²SCAN single point with band energies, 5 runs (16 atoms, 180 k-points): from 18 s (bands at 147 k-points) to 88 s (bands at 320 k-points) on 16 vCPUs, summing to 4.3 min.", "BoltzTraP2, band interpolation and Boltzmann transport, 3 runs (16 atoms, 9 bands): from 3 s (60 irreducible k-points) to 5 s (303 irreducible k-points) on 4 vCPUs, summing to 11 s.", "Together these used 70 vCPU-minutes."]}}